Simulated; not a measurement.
{"defect": "a dangling bond on Ga, backed by two As and one O", "passivant": "OH", "place": "0.3 Å into the In₀.₅Ga₀.₅As from interface 2, the lower cation-terminated (001) face of In₀.₅Ga₀.₅As under Al₂O₃", "stack": "Al₂O₃ on cation-terminated In₀.₅Ga₀.₅As(001)", "series": ["one dangling bond's passivants (at H122, a dangling bond on Ga, backed by two As and one O) in a stack of Al₂O₃ on cation-terminated In₀.₅Ga₀.₅As(001), by the passivant", "OH on the dangling bonds in a stack of Al₂O₃ on cation-terminated In₀.₅Ga₀.₅As(001)"], "model": "The clean cell has 262 atoms and is 11.8 × 11.7 Å in the plane. It repeats 19 Å of In₀.₅Ga₀.₅As and 13 Å of amorphous Al₂O₃, with no vacuum. The cell is a periodic stack of 19 Å of In₀.₅Ga₀.₅As(001), at its own r²SCAN lattice in the plane, and 13 Å of amorphous Al₂O₃, of about 3.2 g/cm³. The alloy is ordered, with In and Ga in alternate planes that are normal to the interface. The channel's two faces have 19 In–O, 14 Ga–O and 2 Ga–H bonds. The film has just enough oxygen to close every shell. The learned potentials NEP89 and PET-MAD melted the film and cooled it over about 140 ps, with restraints that kept the faces' chosen bonds, the layers and a small dipole, and kept it from crystallising. It was chosen from several such quenches for a clean gap and a weak field in the channel, in r²SCAN. r²SCAN made and undid 12 defects in it, to let it settle, and relaxed its atoms and its period. A real interface has many local structures, and this is only one model. The disorder of so small a cell leaves a built-in field of about 0.5 V/nm in the film, in HSE06, which shifts its levels with depth.", "method": "Plane-wave PAW DFT in our DFT code, with waves that fade out about a cutoff of 510 eV and end at 561, the one k-point (¼, ¼, ¼) and 0.01 eV of Gaussian smearing. The meta-GGA r²SCAN and the screened hybrid HSE06 each relaxed all the atoms, at a fixed lattice. The learned potential PET-MAD, which knows no charge, relaxed 11 starts of the bare defect and 54 with the passivant, and proposed their forms. Rough neutral single points, and then the relaxed states' orbitals, suggested which charges could be stable with the Fermi level between about -1.6 and 2.5 eV on HSE06's scale below. No charge past ±4 was tried, nor past ±2 in a cell that differs from the clean one only by an O atom or an added H. r²SCAN relaxed the likeliest forms, and any that were built by rule, with the charge +1, 0 or −1 when bare and 0 with the passivant. In each charge that the passivated one held, it also relaxed any new form among the lowest two that another learned potential found from those forms and 32 or more distortions. For the passivated defect that search had two rounds, whose starts and forms are counted together, repeats included. The second had more and other distortions, and handed up to twice as many forms to r²SCAN. HSE06 relaxed the lowest of them, and further starts. Each charge's lowest state was then solved again with a free spin and a search for lower electronic states. A charge counts only if it stays at the defect, and its periodic images are removed by this study's own solution of Komsa and Pasquarello's model for layered dielectrics. The single points are only of the charges that HSE06 holds. So small a cell can't show a shallow level. A layer's band edges are calculated apart, in the same functional on a k-mesh, and lined up by the potential at its inner atoms. They are the bulk material's, and lack a thin layer's confinement, though a monolayer's are those of the lone sheet. A crystal's have r²SCAN's shift from spin–orbit coupling, which nothing else has, and a glass's lie in the tails of its bands. No energy has vibrations or temperature.", "known_errors": "Against 10 measured activation energies of H₂'s reaction with dangling bonds and of the H's loss, with zero-point terms, HSE06 was 0.35 eV off on average (16% of their size). That missed our marks, but beat predicting no change between like cases. The others' mean misses were: HISS 0.36 eV (17%), r²SCAN 0.39 eV (18%). At the Si and Ge of a channel, its barriers counted from H₂ in the gas were on average 0.33 eV too low (21%), and its energies to free an H atom 0.48 eV too high (18%). Some of the measured barriers count from H₂ dissolved in the oxide, which could move that first error by 0.1 eV (6%) either way. Those are all in Si, SiGe, SiC or SiO₂, and no other material's, passivant's or step's energy was checked. r²SCAN's anharmonic X–H stretches were on average 2.6% from 12 measured ones, some of them on free surfaces. That failed our check, as it did no better between like cases than predicting no change. Against 10 measured levels of dangling bonds at Si and SiC under SiO₂, HSE06 was 0.58 eV off on average (28% of the gap). That failed our check, as it did no better between like cases than predicting no change. On Si its +1/0 levels were on average 0.31 eV too low (28%), and its 0/−1 levels 0.13 eV too high (12%). On SiC those of a C adatom over a second-layer C, which may not be the measured centre, were 2.01 eV too high (62%). Against 46 measured levels of main-group defects in bulk crystals, placed in the middle of such stacks' channels, HSE06 gave a value for 43, and was 0.13 eV off on average (7% of the gap). That missed our marks, but beat predicting no change between like cases. Against 24 measured levels of transition metals placed likewise, HSE06 was 0.18 eV off on average (13% of the gap). That passed our check. Against 9 measured levels in insulators, which are less surely assigned, HSE06 gave a value for 7, and was 0.54 eV off on average (8% of the insulator's calculated gap), mostly too low. That missed our marks, but beat predicting no change between like cases. Against 36 measured valence offsets at insulators, HSE06 was 0.73 eV off on average (36% of their size), mostly too low. That missed our marks, but beat predicting no change between like cases. HSE06's isotropic hyperfine couplings were a median of 22% from 9 measured ones. That missed our marks, but beat predicting no change between like cases. This stack's HSE06 barrier for holes from In₀.₅Ga₀.₅As into amorphous Al₂O₃, as a mean over its interfaces, is 0.50 eV (19%) under one laboratory's measurement. This stack's HSE06 barrier for electrons from the valence edge of In₀.₅Ga₀.₅As into amorphous Al₂O₃, as a mean over its interfaces, is 0.08 eV (2%) under the median of 2 laboratories' measurements. A 4×4 k-mesh moved r²SCAN's formation energies of seven defects by up to 0.03 eV (about 1%) in a stack on Si that is 12 Å wide, and a Si vacancy's by 0.18 eV (about 5%) in one of 11 Å. The search for forms had one round unless the method says two, and it can miss a lower one, above all in a glass. After one round, a harder search put some charge over 0.1 eV lower in r²SCAN in 18 of 70 random defects, by 0.55 eV on average (19% of those formation energies) and up to 1.3. After two, a third round did so in 8 of 50 others, by 0.47 eV on average (23% of those formation energies) and up to 1.0. A state with fewer than two unpaired electrons had our DFT code's light search for lower electronic states, and its standard one lowered none of 180 such states. In 139 defects, VASP's r²SCAN levels on the same structures differed by 0.02 eV on average (0.8% of the first layer's HSE06 gap). In 73 cases drawn at random, a wider search from another seed found a passivated form over 0.1 eV lower in r²SCAN for 21, by up to 3.44 eV (74% of its binding energy). In 69 cases, VASP's r²SCAN binding energy on the same structures differed by 0.03 eV on average (0.5%).", "notes": ["The stack was built round an H atom at this site, so a larger passivant may have less room than one that was there as the insulator grew.", "In each charge the search preferred forms in which the passivant stays as a cap on that atom. One with other bonds can be lower.", "In HSE06 the passivant isn't only a cap, as it also bonds to other atoms: in charge 0, Al258. Such a charge's energies aren't those of one bond.", "Bare: In charge −1 it lies 0.8 Å into the amorphous Al₂O₃ from interface 2, the lower cation-terminated (001) face of In₀.₅Ga₀.₅As under Al₂O₃.", "Bare: At a level outside the gap of In₀.₅Ga₀.₅As, one of the two charges would in time give its carrier to those bands. It stays at the defect here, since this thin cell's gap is wider or its own atoms hold it.", "With the passivant: No other charge was run, as no form had an orbital at the defect that could take one in that range. This cell can't show a shallow level.", "With the passivant: The defect may have further levels in its own layer's wider gap, since a charge whose orbital lies in the bands of In₀.₅Ga₀.₅As can't be kept on it here."], "conventions": "Edges, levels and orbitals count from each functional's own valence edge of In₀.₅Ga₀.₅As, where that layer comes nearest to the bare defect. A built-in field makes that edge vary with depth, which moves any energy that changes the charge. A binding energy is what it takes to remove the passivant, and a reaction energy is negative where passivation gives energy off. An energy at an edge or at mid-gap has the Fermi level there in In₀.₅Ga₀.₅As, and each defect in its lowest held charge. Atoms keep their numbers in the clean stack, added ones follow those, and z runs across the layers. Each near atom is at its periodic image nearest the defect, so a bond may cross the cell's edge. An IAO charge is an atom's charge in our DFT code's intrinsic atomic orbitals.", "band_edges_eV": {"HSE06": {"In₀.₅Ga₀.₅As": {"valence": 0.0, "conduction": 0.52}, "amorphous Al₂O₃": {"valence": -1.93, "conduction": 3.51}}, "HISS": {"In₀.₅Ga₀.₅As": {"valence": 0.0, "conduction": 0.84}, "amorphous Al₂O₃": {"valence": -2.41, "conduction": 4.09}}, "TASK": {"In₀.₅Ga₀.₅As": {"valence": 0.0, "conduction": 0.83}, "amorphous Al₂O₃": {"valence": -1.45, "conduction": 4.66}}, "r²SCAN": {"In₀.₅Ga₀.₅As": {"valence": 0.0, "conduction": 0.19}, "amorphous Al₂O₃": {"valence": -1.32, "conduction": 3.05}}, "G₀W₀ from HSE06, in the bulk crystal, on HSE06's scale, with no like correction to the defect's levels": {"known_error": "G₀W₀'s edges aren't shown to be better than the hybrids'. It has no vertex terms or vibrations, its gap of Si is 1.41 eV, or 26% over the 1.12 measured at room temperature, and a start from r²SCAN made seven crystals' gaps 6 to 15% narrower.", "In₀.₅Ga₀.₅As": {"valence": -0.53, "conduction": 0.14}}}, "binding_energy_eV": {"against a free OH radical": {"with both in charge 0": {"HSE06": 4.32, "HISS": 4.52, "r²SCAN": 4.47}, "at the valence edge": {"HSE06": 3.15, "HISS": 3.12, "r²SCAN": 3.61}, "at mid-gap": {"HSE06": 3.41, "HISS": 3.54, "r²SCAN": 3.7}, "at the conduction edge": {"HSE06": 3.67, "HISS": 3.96, "r²SCAN": 3.8}}}, "reaction_energy_at_mid-gap_eV": {"exchanging atoms with O₂ molecules and H₂ molecules": {"HSE06": -3.02, "HISS": -3.31, "r²SCAN": -3.25}, "from H₂O, giving off 1/2 H₂": {"HSE06": -0.4, "HISS": -0.55, "r²SCAN": -0.77}}, "effect on the gap of In₀.₅Ga₀.₅As": {"bare, it has the charge +1 across the gap, as a fixed charge or an ionised donor; with the passivant, it is neutral across the gap": ["HSE06", "HISS", "r²SCAN"]}, "lowest_held_charges_as_the_Fermi_level_rises_through_that_gap": {"bare": {"HSE06": ["+1"], "HISS": ["+1"], "TASK": ["+1"], "r²SCAN": ["+1"]}, "passivated": {"HSE06": ["0"], "HISS": ["0"], "r²SCAN": ["0"]}}, "charge_transition_levels_eV": {"bare": {"+1/0, which are never the lowest together in HSE06": {"HSE06": 1.17, "HISS": 1.4, "TASK": 1.05, "r²SCAN": 0.87}, "+1/−1": {"HSE06": 1.04, "HISS": 1.29, "TASK": 1.03, "r²SCAN": 0.78}, "0/−1, which are never the lowest together in HSE06": {"HSE06": 0.91, "HISS": 1.18, "TASK": 1.01, "r²SCAN": 0.69}}, "passivated": "No deep level was found."}, "agreement_of_the_functionals": {"spread_of_the_binding_energy_at_mid-gap": "0.29 eV, or 9% of HSE06's binding energy", "all_give_the_reaction_with_the_elements_one_sign": true, "all_give_one_effect_on_the_gap": true}, "bare_at_mid-gap_in_HSE06": [{"charge": "+1", "net_spin_moment_mu_B": 0, "atoms": [{"atom": "Ga2", "bonds_angstrom": {"O118": 1.803, "As9": 2.421, "As10": 2.498}, "bond_angles_degrees": [106.8, 119.2, 129.4], "iao_charge": 0.62, "iao_charge_in_the_clean_stack": 0.48}], "largest_move_of_a_host_atom_angstrom": {"within 5 Å": 0.54, "beyond": 0.13}, "included_correction_for_periodic_images_eV": 0.05}], "passivated_in_HSE06": [{"charge": "0", "net_spin_moment_mu_B": 0, "atoms": [{"atom": "O263", "bonds_angstrom": {"H264": 0.959, "Ga2": 1.887, "Al258": 2.03}, "bond_angles_degrees": [106.1, 115.6, 119.6], "iao_charge": -0.73}, {"atom": "H264", "bonds_angstrom": {"O263": 0.959}, "iao_charge": 0.39}, {"atom": "Ga2", "bonds_angstrom": {"O118": 1.845, "O263": 1.887, "As9": 2.453, "As10": 2.55}, "bond_angles_degrees": [100.8, 101.4, 101.8, 112.6, 117.2, 121.7], "iao_charge": 0.71, "iao_charge_in_the_clean_stack": 0.48}], "new_bonds_angstrom": {"Ga2–O263": 1.89, "Al258–O263": 2.03, "O263–H264": 0.96}, "largest_move_of_a_host_atom_angstrom": {"within 5 Å": 0.22, "beyond": 0.07}, "included_correction_for_periodic_images_eV": 0.0, "near_atoms_angstrom": {"O263": [0.06, -0.48, -0.3], "H264": [0.91, -0.13, -0.55], "Ga2": [-0.97, 0.61, 0.84], "Al258": [-0.77, -1.2, -2.01], "O121": [-2.33, -1.14, -1.03], "O118": [-2.5, 1.37, 0.14], "O249": [-0.8, 0.62, -2.71], "As10": [0.84, 2.03, 1.95], "O262": [1.04, -1.13, -2.59], "As9": [-1.94, -1.04, 2.38], "Al142": [0.91, 0.45, -3.27], "Al197": [-3.36, 0.28, -0.92], "O236": [-0.18, -3.05, -1.77], "O153": [2.28, 1.4, -2.45], "In5": [2.54, -2.64, 0.92], "In1": [-3.06, -2.56, 0.53], "O125": [2.57, -2.93, -1.12], "Al190": [1.49, -2.86, -2.62], "O117": [4.32, 1.51, -0.5], "Al135": [4.02, 1.01, -2.23], "In17": [-3.56, 0.55, 3.64]}}], "hydrogen's_vibrations_in_r²SCAN": {"charge": "0", "stretches_with_only_that_bond's_atoms_moving_per_cm": [{"bond": "O263–H264", "length_angstrom": 0.964, "with_H": {"harmonic": 3773, "anharmonic_fundamental": 3599}, "with_D": {"harmonic": 2747, "anharmonic_fundamental": 2654}}]}, "higher_forms_with_the_passivant": {"charge 0": {"HSE06": [{"eV_higher": 0.11, "net_spin_moment_mu_B": 0, "new_bonds_angstrom": {"Ga2–O263": 1.95, "In5–O263": 2.34, "O263–H264": 0.98}}], "r²SCAN": [{"eV_higher": 0.1, "net_spin_moment_mu_B": 0, "new_bonds_angstrom": {"Ga2–O263": 1.96, "In5–O263": 2.33, "O263–H264": 0.98}}, {"eV_higher": 0.27, "net_spin_moment_mu_B": 0, "new_bonds_angstrom": {"Ga2–O263": 1.9, "Al258–O263": 2.05, "O263–H264": 0.97}}, {"eV_higher": 0.7, "net_spin_moment_mu_B": 0, "new_bonds_angstrom": {"Ga2–O263": 1.93, "Al142–O263": 1.96, "O263–H264": 0.96}, "broken_bonds_angstrom": {"O132–Al244": 2.55, "Al142–O243": 2.73}}]}}, "run_times": ["r²SCAN relaxation in our DFT code, 15 runs (261 to 263 atoms): 120 to 683 s each on 16 vCPUs (AMD EPYC, Intel Xeon).", "search of the defect's forms with the learned potential PET-MAD, 3 runs (261 to 263 atoms): 159 to 378 s each on 16 vCPUs (AMD EPYC).", "r²SCAN single point with a search for lower states in our DFT code, 5 runs (261 to 263 atoms): 112 to 257 s each on 32 vCPUs (AMD EPYC, AMD EPYC 9755).", "r²SCAN rough single points on the proposed forms in our DFT code, 5 runs (261 to 263 atoms): 120 to 338 s each on 16 vCPUs (AMD EPYC, Intel Xeon).", "HSE06 relaxation in our DFT code, 3 runs (262 to 263 atoms): 330 to 466 s each on 32 vCPUs (AMD EPYC).", "HSE06 single point with a search for lower states in our DFT code, 4 runs (261 to 262 atoms): 53 to 74 s each on one H200.", "HSE06 relaxation in our DFT code, 4 runs (261 atoms): 25 to 47 s each on one H200.", "HISS single point with a search for lower states in our DFT code, 3 runs (261 atoms): 65 to 90 s each on one H200.", "HISS single point with a search for lower states in our DFT code, 2 runs (262 to 263 atoms): 71 to 74 s each on one H100.", "TASK single point with a search for lower states in our DFT code, 4 runs (261 to 262 atoms): 115 to 219 s each on 32 vCPUs (AMD EPYC).", "relaxations with a learned potential, and not DFT, 2 runs (263 atoms): 7 to 18 s each on one shared H100.", "HSE06 single point with a search for lower states in our DFT code (263 atoms): 68 s on one H100.", "r²SCAN displacements of hydrogen in our DFT code (263 atoms): 461 s on 16 vCPUs (Intel Xeon)."]}